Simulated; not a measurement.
{"material": "amorphous SiO₂/largely crystalline HfO₂ with an oxide layer of 50% Ca and 50% Sm", "family": "dipole layers between amorphous silica and largely crystalline hafnia", "design": {"dopant": "Sm", "codopant": "Ca", "share": 50}, "added_cations_1e14_per_cm2": {"Ca": 3.63, "Sm": 3.63}, "method": "Learned potentials made this structure. NEP89 quenched the two films, and PET-MAD relaxed them, and then, with every mass set to 25 u, melted the middle of the stack at 5000 K, held it at 3200 K for 4.5 ps, cooled it to 1400 K in 9 ps and then to 100 K, and relaxed it. r²SCAN in our DFT code at 500 eV (PAW, Γ point, dipole correction) then relaxed it for up to 12 steps, towards 0.12 eV/Å. Atoms tagged 0 stayed where the potentials put them, and those tagged 2 moved as one body. The undoped stacks' and crystalline oxides' values were calculated beforehand in our DFT code, with the same PAW files. A threshold shift is the vacuum step of a blank, which is the same stack with a layer of HfO₂, less this stack's. The learned potential is poor for open 4f shells, so it melted Y in place of Sm, and only the DFT relaxation tells the two apart. There Sm is trivalent, with its 4f electrons held in the core, so their levels are left out of the gap.", "check_against_measurements": "This method missed its check: for six elements, differences between mean shifts were 0.32 V off, where 0.25 was allowed and predicting no change gives 0.44. That supports a large change's direction, and not its size. The other quantities are unchecked. No measured shift was compared for Ca. No measured shift was compared for Sm.", "limits": "There is no silicon channel, gate metal or fixed charge, and the layer was put at the interface by hand. The potentials have no explicit long-range electrostatics. PET-MAD's energies favour large dipoles more than r²SCAN's do, so it probably exaggerates differences between layers. The slab's free faces can set its gap. The melt's height is fixed by an assumed volume for each oxide, which the added thickness mostly repeats.", "note": "This is one small glass. Its step scatters from glass to glass by 0.6 to 1.2 V, depending on the layer, so only the mean of many is a prediction. A state's shares are as our DFT code divides it among the atoms, and another division would give other shares.", "caution": "Some of these results are doubtful; see the notes after them.", "zero_of_the_shifts": "The blank only adds HfO₂ to HfO₂, which should shift nothing, yet its vacuum step lies 0.26 ± 0.05 V from that of the stack with no layer, for an unknown cause. So the zero of these shifts is unsure by about that much, and those from the blank were mostly more negative than the measured ones.", "threshold_shift_of_all_cells_V": {"mean": -0.645, "standard_error": 0.078, "cells": 128, "mean_from_the_stack_with_no_layer": -0.38}, "r2SCAN": {"vacuum_step_hafnia_less_silica_eV": -0.432, "slab_gap_eV": 3.803, "highest_filled_state_shares": {"Si": 0.0, "O": 0.96, "Hf": 0.04, "Ca": 0.0, "Sm": 0.0}, "lowest_empty_state_shares": {"Si": 0.01, "O": 0.47, "Hf": 0.46, "Ca": 0.02, "Sm": 0.04}, "threshold_shift_V": -0.419, "largest_force_left_eV_per_angstrom": 0.051, "dopants": {"Ca": {"effective_coordination_number": 4.55, "oxygen_bond_angstrom": 2.353, "share_of_its_oxygens_on_Si": 0.39, "share_of_its_oxygens_on_Hf": 0.67}, "Sm": {"effective_coordination_number": 5.38, "oxygen_bond_angstrom": 2.307, "share_of_its_oxygens_on_Si": 0.65, "share_of_its_oxygens_on_Hf": 0.5}}, "Si_O_Si_bridges": 43, "oxygens_on_one_Si": 11, "O_O_bonds": 0}, "structure_from_the_learned_potentials": {"cell_angstrom": [10.5, 10.5, 29.0], "elements": "Si O Si O O O O O O Si O O O O Si Si O Si O Si O O O O Si O Si Si O O Si O O Si Si Si O O O Si O Si O O O Si Si Si Si O O O O O O O O O O O Si Si O O Si O O Si O O O O O O O Hf Hf O O Hf O O O Hf O O Hf O Hf O O Hf O Hf O O Hf Hf O O Hf O O Hf O O O O Hf Hf Hf O O O O O Hf O Hf O O O O O O O O Hf Hf O O O Hf Hf Hf O O O O O O Hf Hf O Ca Sm Ca O O O Sm Sm O O O O Ca Sm O O Ca O", "tags": "000101000011010100011110011110011111011001010010000110010001110111100011112121111121212121212111112212112121222211122122222112111221221212221222111111111111111111", "positions_angstrom": [[9.522, 5.212, 6.492], [1.116, 10.161, 7.703], [8.882, 2.516, 6.486], [1.67, 10.054, 11.756], [2.77, 6.05, 5.66], [7.045, 7.37, 11.966], [8.828, 3.955, 5.708], [6.67, 3.954, 9.058], [2.35, 8.626, 5.778], [1.227, 9.735, 6.113], [1.89, 7.713, 12.786], [0.256, 2.945, 11.779], [7.623, 1.512, 6.218], [4.798, 7.928, 10.411], [9.323, 7.994, 6.432], [3.407, 4.391, 9.232], [2.025, 3.406, 5.397], [4.542, 7.228, 8.943], [2.175, 1.933, 7.448], [2.926, 0.498, 11.277], [8.842, 1.458, 10.501], [0.614, 1.871, 9.426], [2.638, 2.016, 11.888], [5.944, 7.46, 8.124], [6.15, 8.318, 6.744], [4.333, 0.117, 11.865], [8.372, 8.396, 11.772], [10.096, 8.138, 9.487], [2.816, 0.485, 9.644], [8.635, 5.38, 7.86], [1.447, 2.0, 5.991], [7.714, 9.71, 10.93], [6.337, 2.142, 10.975], [8.705, 9.713, 14.712], [9.987, 2.585, 10.345], [1.856, 3.435, 11.695], [1.71, 0.561, 5.27], [4.281, 3.076, 9.556], [4.807, 8.032, 13.142], [3.375, 7.465, 6.228], [9.518, 6.581, 5.65], [6.649, 2.595, 12.519], [7.717, 8.217, 6.324], [4.293, 5.707, 9.451], [3.365, 7.484, 7.854], [2.111, 4.739, 6.374], [1.07, 8.541, 11.683], [8.258, 4.146, 8.835], [6.875, 0.624, 7.385], [3.033, 4.495, 7.669], [9.944, 7.774, 7.938], [7.189, 1.393, 13.532], [2.196, 4.292, 12.999], [5.924, 9.937, 6.837], [8.842, 2.826, 8.083], [10.006, 9.759, 9.713], [4.935, 7.755, 5.773], [0.576, 4.932, 6.872], [10.242, 9.147, 5.744], [1.045, 7.848, 10.204], [8.583, 0.009, 9.81], [5.82, 2.645, 9.531], [5.98, 1.523, 8.377], [8.933, 7.519, 10.413], [5.412, 7.268, 11.812], [9.262, 4.033, 10.107], [9.913, 0.369, 14.528], [1.67, 0.915, 8.6], [10.326, 1.927, 6.114], [8.086, 10.448, 8.23], [2.163, 4.228, 10.302], [4.969, 5.759, 12.138], [7.485, 5.936, 17.138], [2.622, 4.676, 17.309], [1.328, 4.656, 23.725], [6.567, 1.599, 15.814], [8.333, 6.1, 22.195], [9.548, 4.58, 15.231], [8.423, 5.832, 19.979], [1.013, 4.828, 16.088], [1.333, 0.79, 20.124], [8.673, 2.21, 16.015], [6.576, 2.265, 21.719], [10.094, 1.712, 19.542], [1.322, 2.212, 23.663], [4.842, 6.348, 20.139], [3.077, 3.508, 23.302], [1.433, 5.97, 19.964], [6.578, 3.515, 23.306], [4.912, 0.387, 15.013], [4.831, 9.906, 23.722], [2.804, 2.058, 19.512], [10.075, 7.508, 21.704], [3.282, 5.44, 19.176], [8.203, 1.064, 20.035], [1.068, 3.282, 19.575], [10.223, 4.951, 19.545], [3.622, 0.311, 16.64], [6.581, 10.235, 21.909], [8.334, 9.912, 23.72], [6.478, 2.117, 19.454], [3.081, 4.979, 21.91], [4.028, 9.546, 17.927], [6.658, 6.322, 18.906], [10.078, 10.234, 21.898], [4.019, 3.648, 19.304], [3.076, 2.258, 21.714], [7.977, 9.141, 13.351], [4.831, 0.849, 22.2], [10.081, 8.761, 23.288], [1.329, 0.846, 22.187], [10.07, 2.262, 21.708], [6.626, 1.056, 17.767], [1.052, 2.799, 15.368], [6.505, 3.812, 18.397], [8.329, 2.22, 23.671], [4.831, 6.097, 22.198], [4.317, 4.93, 15.025], [3.083, 8.76, 23.292], [6.591, 7.513, 21.713], [3.085, 7.506, 21.709], [3.083, 10.231, 21.901], [4.825, 4.658, 23.73], [10.01, 0.543, 17.894], [4.535, 2.286, 16.508], [1.331, 7.464, 23.658], [4.754, 1.099, 19.986], [0.494, 1.072, 16.264], [8.378, 4.192, 16.922], [8.341, 7.469, 23.67], [6.58, 4.985, 21.916], [6.735, 8.234, 18.847], [8.329, 0.853, 22.193], [1.33, 6.092, 22.191], [4.881, 4.287, 16.825], [4.824, 2.215, 23.676], [9.121, 3.322, 18.737], [4.836, 7.465, 23.668], [8.33, 4.663, 23.727], [10.08, 4.979, 21.906], [2.194, 1.449, 17.618], [6.586, 8.762, 23.298], [10.077, 3.509, 23.298], [1.332, 9.906, 23.713], [6.401, 5.1, 13.851], [3.272, 6.16, 13.533], [4.818, 8.866, 19.841], [7.835, 3.7, 12.705], [6.651, 3.715, 15.752], [4.764, 6.017, 17.806], [9.378, 2.77, 13.976], [5.799, 9.998, 13.253], [9.478, 8.573, 15.558], [1.62, 6.468, 15.188], [5.32, 3.14, 13.198], [1.895, 10.191, 15.658], [3.494, 2.711, 14.196], [0.896, 8.427, 14.677], [7.465, 10.21, 15.618], [10.29, 5.306, 17.586], [8.018, 9.709, 17.848], [10.052, 8.554, 12.369]]}, "structure_after_r2SCAN": {"cell_angstrom": [10.5, 10.5, 29.0], "elements": "Si O Si O O O O O O Si O O O O Si Si O Si O Si O O O O Si O Si Si O O Si O O Si Si Si O O O Si O Si O O O Si Si Si Si O O O O O O O O O O O Si Si O O Si O O Si O O O O O O O Hf Hf O O Hf O O O Hf O O Hf O Hf O O Hf O Hf O O Hf Hf O O Hf O O Hf O O O O Hf Hf Hf O O O O O Hf O Hf O O O O O O O O Hf Hf O O O Hf Hf Hf O O O O O O Hf Hf O Ca Sm Ca O O O Sm Sm O O O O Ca Sm O O Ca O", "tags": "000101000011010100011110011110011111011001010010000110010001110111100011112121111121212121212111112212112121222211122122222112111221221212221222111111111111111111", "positions_angstrom": [[9.522, 5.212, 6.492], [1.116, 10.161, 7.703], [8.882, 2.516, 6.486], [1.495, 10.149, 11.682], [2.77, 6.05, 5.66], [7.032, 7.277, 11.906], [8.828, 3.955, 5.708], [6.67, 3.954, 9.058], [2.35, 8.626, 5.778], [1.227, 9.735, 6.113], [1.861, 7.867, 12.794], [0.213, 2.885, 11.73], [7.623, 1.512, 6.218], [4.787, 7.904, 10.413], [9.323, 7.994, 6.432], [3.392, 4.394, 9.23], [2.025, 3.406, 5.397], [4.542, 7.228, 8.943], [2.175, 1.933, 7.448], [2.837, 0.484, 11.248], [8.795, 1.442, 10.486], [0.584, 1.851, 9.392], [2.614, 2.01, 11.83], [5.944, 7.46, 8.124], [6.15, 8.318, 6.744], [4.195, -0.005, 11.837], [8.321, 8.343, 11.749], [10.076, 8.125, 9.488], [2.816, 0.47, 9.616], [8.635, 5.38, 7.86], [1.447, 2.0, 5.991], [7.674, 9.674, 10.919], [6.245, 2.099, 10.954], [8.511, 9.65, 14.732], [9.95, 2.551, 10.304], [1.795, 3.4, 11.649], [1.71, 0.561, 5.27], [4.26, 3.077, 9.521], [4.813, 7.881, 13.126], [3.375, 7.465, 6.228], [9.518, 6.581, 5.65], [6.504, 2.592, 12.491], [7.717, 8.217, 6.324], [4.285, 5.704, 9.431], [3.365, 7.484, 7.854], [2.111, 4.739, 6.374], [0.996, 8.601, 11.675], [8.258, 4.146, 8.835], [6.875, 0.624, 7.385], [3.033, 4.495, 7.669], [9.944, 7.774, 7.938], [7.11, 1.408, 13.483], [2.066, 4.234, 12.972], [5.924, 9.937, 6.837], [8.842, 2.826, 8.083], [9.976, 9.743, 9.716], [4.935, 7.755, 5.773], [0.576, 4.932, 6.872], [10.242, 9.147, 5.744], [1.019, 7.849, 10.219], [8.549, -0.019, 9.816], [5.797, 2.651, 9.514], [5.98, 1.523, 8.377], [8.901, 7.489, 10.378], [5.408, 7.16, 11.771], [9.262, 4.023, 10.098], [9.731, 0.274, 14.552], [1.67, 0.915, 8.6], [10.326, 1.927, 6.114], [8.086, 10.448, 8.23], [2.13, 4.227, 10.278], [4.945, 5.652, 12.046], [7.118, 5.866, 17.03], [2.336, 4.663, 17.248], [0.97, 4.679, 23.639], [6.347, 1.595, 15.778], [7.976, 6.124, 22.109], [9.288, 4.571, 15.15], [8.083, 5.828, 19.89], [0.75, 4.794, 16.032], [0.997, 0.813, 20.048], [8.462, 2.187, 15.997], [6.219, 2.289, 21.633], [9.756, 1.722, 19.484], [0.964, 2.236, 23.576], [4.518, 6.37, 20.049], [2.719, 3.532, 23.216], [1.089, 5.993, 19.879], [6.22, 3.539, 23.22], [4.685, 0.416, 14.987], [4.474, 9.93, 23.636], [2.474, 2.1, 19.469], [9.717, 7.531, 21.618], [2.954, 5.467, 19.095], [7.863, 1.065, 19.962], [0.737, 3.297, 19.507], [9.9, 4.968, 19.475], [3.409, 0.318, 16.627], [6.224, 10.258, 21.822], [7.976, 9.936, 23.634], [6.14, 2.105, 19.393], [2.724, 5.003, 21.824], [3.776, 9.485, 17.85], [6.334, 6.302, 18.818], [9.72, 10.258, 21.812], [3.699, 3.681, 19.261], [2.718, 2.282, 21.628], [7.902, 9.042, 13.338], [4.474, 0.873, 22.114], [9.723, 8.785, 23.202], [0.971, 0.87, 22.101], [9.712, 2.285, 21.622], [6.351, 1.031, 17.699], [0.825, 2.788, 15.332], [6.189, 3.808, 18.375], [7.972, 2.243, 23.585], [4.474, 6.121, 22.112], [4.184, 4.899, 14.985], [2.725, 8.784, 23.206], [6.234, 7.537, 21.627], [2.727, 7.53, 21.623], [2.725, 10.254, 21.815], [4.468, 4.682, 23.644], [9.746, 0.539, 17.849], [4.28, 2.303, 16.486], [0.973, 7.488, 23.571], [4.411, 1.102, 19.891], [0.293, 1.074, 16.269], [8.151, 4.18, 16.84], [7.983, 7.493, 23.584], [6.222, 5.009, 21.83], [6.454, 8.208, 18.748], [7.971, 0.877, 22.107], [0.972, 6.116, 22.105], [4.666, 4.283, 16.808], [4.466, 2.239, 23.589], [8.812, 3.331, 18.668], [4.478, 7.489, 23.582], [7.973, 4.687, 23.64], [9.722, 5.003, 21.82], [1.948, 1.443, 17.579], [6.228, 8.786, 23.212], [9.719, 3.533, 23.212], [0.974, 9.93, 23.626], [6.297, 5.087, 13.872], [3.16, 6.145, 13.468], [4.563, 8.854, 19.786], [7.648, 3.734, 12.626], [6.432, 3.662, 15.719], [4.441, 6.03, 17.732], [9.228, 2.694, 13.875], [5.7, 9.942, 13.272], [9.206, 8.529, 15.66], [1.405, 6.381, 15.105], [5.17, 3.061, 13.203], [1.71, 10.227, 15.629], [3.338, 2.674, 14.205], [0.699, 8.417, 14.71], [7.203, 10.178, 15.515], [10.001, 5.306, 17.51], [7.768, 9.667, 17.777], [9.977, 8.527, 12.346]]}, "notes_on_the_results": {"known_limit": "Where our DFT code holds a lanthanide's 4f shell in the core, it uses pslibrary's PAW files with an added f projector. That projector was set by agreement with VASP, so a repeat in VASP isn't wholly independent. "}, "run_times": ["melt and quench of 2 cells with the learned potential PET-MAD, 64 runs (162 atoms): 2,143 to 5,808 s each on 4 vCPUs (AMD EPYC, Intel Xeon).", "r²SCAN relaxation in our DFT code, 128 runs (162 atoms): 126 to 911 s each on 16 vCPUs (AMD EPYC, Intel Xeon).", "HSE06 single point in our DFT code, 4 runs (162 atoms): 661 to 1,191 s each on 16 vCPUs (AMD EPYC, Intel Xeon)."]}